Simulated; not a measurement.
{"formula": "Cu2C2N3H2Br2", "space_group": "C2/c", "property": "refractive index and optical absorption", "method": {"name": "r²SCAN by independent particles, moved to HSE06's gap, without excitons, local fields, phonons or spin–orbit coupling", "program": "dft", "known_error": "We have no test on magnets, and in our tests on 54 other crystals with direct gaps over 1.2 eV, it missed the refractive index measured below the gap by 3% on average."}, "notes": ["The onsets share the error of HSE06's gap. In our tests on 44 magnetic insulators of 3d metals, HSE06 missed the measured gap, mostly an edge of absorption, by 0.7 eV on average, and was usually too wide.", "The remaining notes are on the crystal's structure and ground state.", "r²SCAN binds monovalent Cu in halides too weakly against divalent Cu and the metal, by 0.3 to 0.5 eV for each Cu atom in our tests against measurement. So it makes the real CuCl, CuBr and CuI unstable, and halides with less Cu too stable.", "r²SCAN can choose the wrong magnetic order, or give one to a crystal that really has none."], "caution": "Some of these results are doubtful; see the notes after them.", "structure": {"cell": {"a": 9.761, "b": 12.402, "c": 7.018, "beta": 131.25}, "sites": [["Cu", "4a", 0, 0, 0], ["Cu", "4e", 0, 0.4552, 0.25], ["C", "8f", 0.0062, 0.2321, 0.4062], ["N", "4e", 0, 0.2994, 0.25], ["N", "8f", 0.0038, 0.1299, 0.3506], ["H", "8f", 0.012, 0.2578, 0.5578], ["Br", "8f", 0.2391, 0.4246, 0.0484]], "relaxed_in": "r²SCAN", "starting_structure": "a measured one from the Crystallography Open Database"}, "values": {"refractive_index_at_long_wavelengths": 2.33, "electronic_permittivity": 5.64, "refractive_index_at_589_nm": 1.27, "refractive_index_at_589_nm_by_polarisation": {"at 60° from c": 0.44, "at 4° from b": 1.38, "at 19° from a": 1.99}, "birefringence_at_long_wavelengths": 1.014, "birefringence_at_589_nm": 1.555, "abbe_number": null, "onset_of_direct_absorption_at_1_per_μm_eV": 1.71, "onset_above_band_gap_eV": 0.06, "onset_of_direct_absorption_at_10_per_μm_eV": 1.72, "direct_absorption_at_589_nm_per_μm": 35, "efficiency_of_an_ideal_solar_cell_0.5_μm_thick_by_direct_absorption_percent": 27.3}, "ground_state": {"method": "r²SCAN", "program": "dft", "energy_above_hull_meV_per_atom": 151, "magnetic_order": "antiferromagnetic"}, "notes_on_the_results": {"notes": ["Every transition is moved up by 1.17 eV, which makes the least direct gap 1.71 eV, as in HSE06. The band gap in HSE06 is 1.65 eV, and without phonons nothing is absorbed between the two.", "The transition across r²SCAN's least direct gap is weak: its Kane energy 2|p|²/m is 0.14 eV, as a mean over polarisations. That is summed over the 2 transitions within about 0.03 eV of the lowest. No transition at that point up to 3.0 eV higher has a mean Kane energy of 1 eV. But absorption is strong just above that gap, so the transition across the least direct gap doesn't describe the edge.", "Up to 9 eV, the mean ε₂, smoothed, has peaks of 17 at 1.8 eV, 0.78 at 3.0 eV, 0.86 at 4.0 eV and 3.2 at 6.6 eV.", "Light of 589 nm lies above the direct gap, so the index there is the real part of a complex one, which we haven't tested and which can change fast with the wavelength. The mean index doesn't rise from 656 nm to 486, where it is 2.33 and 1.18, so it has no Abbe number.", "The mean indices, the absorption, its onsets and the efficiency are from n and k averaged over the three principal polarisations, whose permittivities are the eigenvalues of the complex tensor. The electronic permittivity is the mean of those eigenvalues in the static limit, and so needn't be the mean index squared. At 589 nm the three polarisations have indices of 0.44, 1.38 and 1.99, and coefficients 4πk/λ of 83, 19 and 3.0 per μm. Where the polarisations differ much, a real film or powder can be far from their mean, depending on its grains' size and orientation. For the first polarisation, ε₁ is negative, and a flat face would reflect 90% of the light, so the coefficient says how fast light dies away inside the crystal, and not how much of a beam is absorbed. Strong transitions at lower photon energies push at least one polarisation's ε₁ near or below zero there. Local fields and those transitions' lifetimes would move and weaken that resonance, so the values at this wavelength are only rough.", "Sunlight (AM1.5G) offers 23.9 mA/cm² above the band gap of 1.65 eV, of which a film 500 nm thick on a mirror, with no reflection at its front, absorbs 21.9 by direct transitions. With only the radiative loss of a perfect absorber with that gap, a film's efficiency would be 27.3%. That is as uncertain as the absorption near the edge.", "The shift exceeds the gap that it corrects, so the strength of the absorption near the edge is uncertain. Where that absorption is strong, the index is uncertain too, even at long wavelengths. In a magnet one shift for all transitions is crude, and those within an ion's own shell, which colour many such crystals, are missing. Local fields, which are strong in a molecule or a molecular ion, would lower the index most along its bonds, and can halve the birefringence.", "The remaining notes are on the crystal's structure and ground state.", "Without a U, the gap in r²SCAN of a compound with moments on an open d shell can be several times too narrow."]}, "run_times": {"this_property": ["HSE06 single point with band energies (44 atoms, 18 k-points, bands at 10 k-points, spin-polarised): 2.7 min on 32 vCPUs (AMD EPYC).", "r²SCAN single point with independent-particle optics, 2 runs (44 atoms, 64 k-points, spin-polarised): 90 s (1 k-point for the optics, 57 empty bands) and 98 min (135 empty bands) on 16 vCPUs (AMD EPYC).", "Together these used 28 vCPU-hours."]}}